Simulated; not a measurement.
{"formula": "Y10IrSb5", "space_group": "Pmc2_1", "property": "relaxed structure and formation energy", "method": {"name": "r²SCAN+rVV10", "program": "dft", "known_error": "On compounds with a large volume per atom in our tests, it missed measured formation enthalpies by 0.06 eV per atom and volumes by 1.7% on average. Its competing phases and elements may have used any of our builds. Put on one zero, their energies agreed within 0.13 meV per atom in nine of ten, but about one magnetic run in fifty ended in another state."}, "notes": ["A learned potential took the relaxation's first steps, and DFT finished it. No distortion of lower symmetry was looked for, except any that an order of spins or orbitals brings, so the crystal may be unstable against one.", "The values with spin–orbit coupling rest on a further run, with no atom moved and the spins started along c. All the others leave it out.", "The hull is built from a list of measured and predicted phases of these elements, in the same method. Most of those were relaxed by a learned potential and then loosely by DFT, which in a few left the potential's cell as it was.", "In our tests the cohesive energies of 22 transition metals missed by 0.4 eV per atom on average, and a compound carries its elements' errors in proportion.", "The states at the Fermi level are averaged over about 0.1 eV.", "A label such as Y1 counts that element's sites, in the structure's order.", "The formation energy is relative to hcp Y (ferromagnetic in r²SCAN+rVV10, unlike the real metal; the moments lower that metal by about 40 meV per Y atom), fcc Ir and rhombohedral Sb.", "Our list of phases has no other structure of this formula, so none was compared.", "r²SCAN+rVV10 can give a metal moments that are too large, or that the real one lacks, and can choose the wrong order."], "values": {"formation_energy_eV_per_atom": -1.076, "energy_above_hull_meV_per_atom": 9, "cohesive_energy_eV_per_atom": 5.14, "band_gap_eV": 0.0, "states_at_fermi_level_per_eV_per_atom": 0.61, "unenhanced_sommerfeld_coefficient_mJ_per_K2_per_mol_of_atoms": 1.44, "density_g_per_cm3": 6.38, "volume_Å3_per_atom": 27.48, "magnetic_order": "ferromagnetic", "kind_of_order_is_decided_in_this_method": true, "net_moment_μB_per_formula_unit": 2.31, "formation_energy_with_spin_orbit_eV_per_atom": -1.076, "band_gap_with_spin_orbit_eV": 0.0, "states_at_fermi_level_with_spin_orbit_per_eV_per_atom": 0.63, "dimensions_of_bonding": 3, "is_polar": true, "nearest_neighbours_Å": {"Y–Ir": 2.76, "Y–Sb": 3.0}, "neighbours": {"Y1, Y3 and Y8": "1 Ir at 2.76 to 2.80 Å, 4 Sb at 3.16 to 3.52 Å and 4 Y at 3.42 to 3.67 Å", "Y2 and Y7": "1 Ir at 2.87 to 2.97 Å, 4 Sb at 3.02 to 3.55 Å and 6 Y at 3.42 to 3.67 Å", "Y4": "5 Sb (1 at 3.00, 2 at 3.18 and 2 at 3.26 Å) and 3 Y (2 at 3.56 and 1 at 3.70 Å)", "Y5": "5 Sb (1 at 3.11, 2 at 3.13 and 2 at 3.14 Å) and 5 Y at 3.46 to 3.70 Å", "Y6": "6 Sb at 3.07 to 3.55 Å and 2 Y at 3.55 and 3.61 Å", "Ir": "7 Y at 2.76 to 2.97 Å", "Sb1": "8 Y (7 at 3.00 to 3.16 and 1 at 3.55 Å) [triangular dodecahedron]", "Sb2 and Sb3": "9 Y at 3.13 to 3.55 Å"}, "lowest_mixture_of_other_formulas": [{"formula": "Y5Sb3", "space_group": "P6_3/mcm", "share_of_atoms": 0.5, "formation_energy_eV_per_atom": -1.117, "structure_is_from": "the Materials Project"}, {"formula": "Y5IrSb2", "space_group": "Pnma", "share_of_atoms": 0.5, "formation_energy_eV_per_atom": -1.054, "structure_is_by_analogy": true}], "energy_above_that_mixture_meV_per_atom": 9}, "structure": {"cell": {"a": 9.175, "b": 7.974, "c": 12.021}, "sites": [["Y", "2a", 0, 0.0881, -0.0017], ["Y", "2a", 0, 0.1995, 0.287], ["Y", "2a", 0, 0.3802, 0.5907], ["Y", "2b", 0.5, 0.0948, 0], ["Y", "2b", 0.5, 0.2715, 0.2842], ["Y", "2b", 0.5, 0.423, 0.5622], ["Y", "4c", 0.1867, 0.4338, 0.8557], ["Y", "4c", 0.2814, 0.0679, 0.7192], ["Ir", "2a", 0, 0.1721, 0.7759], ["Sb", "2b", 0.5, 0.3412, 0.8114], ["Sb", "4c", 0.2425, 0.3169, 0.1151], ["Sb", "4c", 0.259, 0.1848, 0.4591]], "relaxed_in": "r²SCAN+rVV10", "before_relaxation": {"source": "a guess, made by putting other elements into another crystal's structure, and relaxing or resizing it with learned potentials", "space_group": "Pmc2_1", "cell": {"a": 9.207, "b": 8.049, "c": 12.023}, "sites": [["Y", "2a", 0, 0.0875, 0], ["Y", "2a", 0, 0.2021, 0.2888], ["Y", "2a", 0, 0.3753, 0.5907], ["Y", "2b", 0.5, 0.0962, 0.0009], ["Y", "2b", 0.5, 0.2677, 0.2826], ["Y", "2b", 0.5, 0.4237, 0.5619], ["Y", "4c", 0.1857, 0.4355, 0.8568], ["Y", "4c", 0.2815, 0.0698, 0.7213], ["Ir", "2a", 0, 0.1685, 0.7747], ["Sb", "2b", 0.5, 0.3471, 0.8128], ["Sb", "4c", 0.2411, 0.3172, 0.1159], ["Sb", "4c", 0.2616, 0.1849, 0.46]]}}, "notes_on_the_results": {"notes": ["The relaxed crystal is itself among the listed phases, one built by analogy with a form of Er₁₀NiSb₅."]}, "run_times": {"relaxation_and_ground_state": ["The learned potential PET-MAD, first guess at the structure, which DFT may not use (32 atoms): 12 s on 4 vCPUs (AMD EPYC).", "r²SCAN+rVV10 single point, 22 runs: from 32 s (32 atoms, 54 k-points, light settings) to 23 min (128 atoms, 15 k-points, spin-polarised, light settings) on 16 vCPUs (Intel Xeon), summing to 2.6 h.", "r²SCAN+rVV10 relaxation (32 atoms, 54 k-points, spin-polarised, 5 steps): 8.0 min on 16 vCPUs (Intel Xeon).", "r²SCAN+rVV10 single point with band energies (32 atoms, 96 k-points, bands at 72 k-points, spin-polarised): 5.4 min on 16 vCPUs (Intel Xeon).", "r²SCAN+rVV10 single point with density of states (32 atoms, 24 k-points, 192-point k-mesh for the density of states, spin-polarised): 3.7 min on 16 vCPUs (Intel Xeon).", "r²SCAN+rVV10+SOC single point with density of states (32 atoms, 24 k-points, 192-point k-mesh for the density of states): 8.8 min on 16 vCPUs (Intel Xeon).", "Together these used 48 vCPU-hours."]}}